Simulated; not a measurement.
{"formula": "La6MnSb15", "space_group": "Imm2", "property": "Mössbauer parameters", "of": {"nucleus": "121Sb"}, "method": {"name": "r²SCAN+rVV10", "program": "dft", "known_error": "In our tests its isomer shifts missed 16 measured ones by 0.5 mm/s on average, and its quadrupole couplings missed 83 measured ones of various elements, three of them Sb's, by 10% in the median."}, "notes": ["The parameters are for atoms at rest. Velocities are for the γ ray of 37.13 keV. The coupling is eQVzz, for the ground level's tabulated quadrupole moment Q of −543 mb (Stone, IAEA, INDC(NDS)-0833, 2021). A site's number counts its element's sites in the structure's order.", "The hyperfine field rests on the calculated magnetic order, leaves out its orbital and dipolar parts, and isn't given as a value. At Sb in Pd₂MnSb it was 15% too large (Phys. Rev. C 13, OSTI 7362589).", "The isomer shift is against InSb, from the density at the nucleus by a straight line that is fitted to the measured shifts of 16 sites. In our tests that line put InSb itself at +0.47 mm/s, and not at zero. How well it ranks similar crystals hasn't been tested.", "Spin–orbit coupling is left out, which can move the gradients at and beside Sb. In our tests it moved some heavy elements' by next to nothing, and Bi's in Bi₂Se₃ by over half.", "The gradients are those of the magnetic state, whose order, uneven filling of the orbitals or slight distortion can give a site a gradient or an asymmetry that the structure's symmetry forbids.", "The remaining notes are on the crystal's structure and ground state.", "r²SCAN+rVV10 can give a metal moments that are too large, or that the real one lacks, and can choose the wrong order."], "caution": "Some of these results are doubtful; see the notes after them.", "values": {"sites": {"Sb1": {"isomer_shift_mm_per_s": -1.36, "quadrupole_coupling_mm_per_s": 21.4, "Vzz_1e21_V_per_m2": -48.8, "asymmetry": 0.23, "Vzz_axis": "along b", "contact_hyperfine_field_T": null}, "Sb2": {"isomer_shift_mm_per_s": -2.74, "quadrupole_coupling_mm_per_s": -3.66, "Vzz_1e21_V_per_m2": 8.36, "asymmetry": 0.44, "Vzz_axis": "along c (towards a neighbouring Sb)", "contact_hyperfine_field_T": null}, "Sb3": {"isomer_shift_mm_per_s": -2.26, "quadrupole_coupling_mm_per_s": 1.89, "Vzz_1e21_V_per_m2": -4.32, "asymmetry": 0.04, "Vzz_axis": "along a", "contact_hyperfine_field_T": null}, "Sb4": {"isomer_shift_mm_per_s": 0.45, "quadrupole_coupling_mm_per_s": 8.64, "Vzz_1e21_V_per_m2": -19.7, "asymmetry": 0.8, "Vzz_axis": "along b", "contact_hyperfine_field_T": null}, "Sb5": {"isomer_shift_mm_per_s": -0.7, "quadrupole_coupling_mm_per_s": 16.9, "Vzz_1e21_V_per_m2": -38.5, "asymmetry": 0.19, "Vzz_axis": "along b", "contact_hyperfine_field_T": null}, "Sb6": {"isomer_shift_mm_per_s": -1.72, "quadrupole_coupling_mm_per_s": 20.3, "Vzz_1e21_V_per_m2": -46.3, "asymmetry": 0.13, "Vzz_axis": "at 87° to its shortest bond (to Sb)", "contact_hyperfine_field_T": null}, "Sb7": {"isomer_shift_mm_per_s": -0.78, "quadrupole_coupling_mm_per_s": 15.58, "Vzz_1e21_V_per_m2": -35.5, "asymmetry": 0.19, "Vzz_axis": "at 35° to its shortest bond (to Mn)", "contact_hyperfine_field_T": null}, "Sb8": {"isomer_shift_mm_per_s": -1.12, "quadrupole_coupling_mm_per_s": 19.0, "Vzz_1e21_V_per_m2": -43.3, "asymmetry": 0.01, "Vzz_axis": "at 89° to its shortest bond (to Sb)", "contact_hyperfine_field_T": null}, "Sb9": {"isomer_shift_mm_per_s": 1.09, "quadrupole_coupling_mm_per_s": -0.1, "Vzz_1e21_V_per_m2": 0.23, "asymmetry": 0.2, "Vzz_axis": "at 66° to its shortest bond (to La)", "contact_hyperfine_field_T": null}, "Sb10": {"isomer_shift_mm_per_s": -0.82, "quadrupole_coupling_mm_per_s": 17.54, "Vzz_1e21_V_per_m2": -40.0, "asymmetry": 0.03, "Vzz_axis": "at 89° to its shortest bond (to Sb)", "contact_hyperfine_field_T": null}}, "mean_isomer_shift_mm_per_s": -0.89}, "structure": {"cell": {"a": 4.29, "b": 19.888, "c": 15.493}, "sites": [["La", "4d", 0, 0.1337, 0], ["La", "4d", 0, 0.1342, 0.2763], ["La", "4d", 0, 0.3223, 0.1353], ["Mn", "2a", 0, 0, 0.8574], ["Sb", "2a", 0, 0, 0.1439], ["Sb", "2b", 0, 0.5, 0.0464], ["Sb", "2b", 0, 0.5, 0.2359], ["Sb", "2b", 0, 0.5, 0.4723], ["Sb", "2b", 0, 0.5, 0.7776], ["Sb", "4d", 0, 0.1032, 0.4908], ["Sb", "4d", 0, 0.1188, 0.7791], ["Sb", "4d", 0, 0.2946, 0.3547], ["Sb", "4d", 0, 0.3017, 0.6374], ["Sb", "4d", 0, 0.3009, 0.9248]], "relaxed_in": "r²SCAN+rVV10", "starting_structure": "a calculated one from the Alexandria database"}, "ground_state": {"method": "r²SCAN+rVV10", "program": "dft", "energy_above_hull_meV_per_atom": 2, "magnetic_order": "ferromagnetic", "kind_of_order_is_decided_in_this_method": false}, "notes_on_the_results": {"notes": ["At Sb1 the calculation gives a contact hyperfine field of −18.6 T, counted as positive along the crystal's net spin moment.", "At Sb2, a coarser mesh of k-points changes the quadrupole coupling by 0.21 mm/s.", "At Sb2 the calculation gives a contact hyperfine field of −10.4 T, counted as positive along the crystal's net spin moment.", "At Sb3, a coarser mesh of k-points changes the quadrupole coupling by 0.15 mm/s.", "At Sb3 the calculation gives a contact hyperfine field of +60.4 T, counted as positive along the crystal's net spin moment.", "At Sb4 the calculation gives a contact hyperfine field of +12.7 T, counted as positive along the crystal's net spin moment.", "At Sb5 the calculation gives a contact hyperfine field of +4.2 T, counted as positive along the crystal's net spin moment.", "At Sb6 the calculation gives a contact hyperfine field of +4.3 T, counted as positive along the crystal's net spin moment.", "At Sb7 the calculation gives a contact hyperfine field of −5.3 T, counted as positive along the crystal's net spin moment.", "At Sb8 the calculation gives a contact hyperfine field of +1.5 T, counted as positive along the crystal's net spin moment.", "At Sb9, a coarser mesh of k-points changes the quadrupole coupling by 0.01 mm/s.", "At Sb9 the calculation gives a contact hyperfine field of −0.4 T, counted as positive along the crystal's net spin moment.", "At Sb10 the calculation gives a contact hyperfine field of −3.7 T, counted as positive along the crystal's net spin moment.", "By Löwdin's projections, Sb1's valence shell holds 1.68 s and 3.31 p electrons, of which the p orbital along the axis of Vzz holds 1.41 electrons, and the two across it 0.95 each on average; Sb6's valence shell holds 1.71 s and 3.37 p electrons, of which the p orbital along the axis of Vzz holds 1.44 electrons, and the two across it 0.97 each on average; Sb8's valence shell holds 1.66 s and 3.37 p electrons, of which the p orbital along the axis of Vzz holds 1.41 electrons, and the two across it 0.98 each on average. These counts move charge from anions to cations, so they compare only between sites with like neighbours, and to about 0.03 electron. In our tests such counts followed large changes of a gradient, but not always those of about 10%. In a few test crystals an s electron was worth about −19 mm/s of shift, and a p electron +1.", "The remaining notes are on the crystal's structure and ground state.", "The magnetic order is undecided, since the lowest states are too close to rank with confidence."]}, "run_times": {"this_property": ["r²SCAN+rVV10 single point with electric field gradients, 2 runs (22 atoms, spin-polarised): 2.5 min (160 k-points) and 8.9 min (375 k-points) on 16 vCPUs (Intel Xeon).", "r²SCAN+rVV10 single point (22 atoms, 160 k-points, spin-polarised): 6.3 min on 16 vCPUs (Intel Xeon).", "Together these used 4.7 vCPU-hours."]}}